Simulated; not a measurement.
{"formula": "Y2Ru5GeB2", "space_group": "P4/mbm", "property": "optical response and colour of a metal", "method": {"name": "r²SCAN", "program": "dft", "known_error": "In our tests on 21 metals, its reflectance near 633 nm missed the measured one by 4 percentage points in the median, but by 19 to 28 in copper, TiN and AuAl₂, and in an earlier test by 38 in VN."}, "notes": ["The spectrum is that of independent particles, without local fields or spin–orbit coupling. The free electrons' damping isn't calculated, but taken as 0.1 eV. The transitions between bands are smeared by 0.1 eV, and their lifetimes, which would smooth peaks and dips, are left out.", "A reflectance is a flat surface's at normal incidence, and the colour is that of its mirror reflection in daylight. They and ε are means over polarisations. The film is free-standing and has that mean ε, and the sunlight is AM1.5G. The sphere is far smaller than the wavelength, and a value for a range is a mean over photon energy. The dip is the lowest clear local minimum from 390 to 750 nm, and its place is only rough.", "The lowest plasmon is taken as the first energy at which ε₁ rises through zero with an ε₂ under 2, or under 5 if that zero is sharp. The strongest peak of energy loss can lie far higher. Over 8 eV ε₁ often grazes zero, so the plasmon can be many eV wide, and another zero could have counted. Its energy hasn't been tested against measurement."], "structure": {"cell": {"a": 9.51, "c": 3.083}, "sites": [["Y", "4g", 0.1758, 0.6758, 0], ["Ru", "2c", 0, 0.5, 0.5], ["Ru", "8j", 0.0687, 0.2156, 0.5], ["Ge", "2a", 0, 0, 0], ["B", "4g", 0.3776, 0.8776, 0]], "relaxed_in": "r²SCAN", "starting_structure": "a calculated one from the Alexandria database"}, "values": {"unscreened_plasma_energy_of_free_electrons_eV": 3.63, "least_unscreened_plasma_energy_over_polarisations_eV": 2.82, "polarisation_of_plasmon_and_onset": "along c", "lowest_plasmon_eV": 20.08, "interband_onset_eV": null, "reflectance_percent": {"450 nm": 42, "550 nm": 41, "633 nm": 44, "650 nm": 45}, "permittivity_at_633_nm": {"ε1": 3.3, "ε2": 14}, "dip_in_reflectance": {"wavelength_nm": 520, "reflectance_percent": 40}, "interband_ε2": {"0.5 eV": 71, "0.75 eV": 46, "1 eV": 26, "1.25 eV": 20, "1.5 eV": 18, "2 eV": 13, "3 eV": 15, "5 eV": 11}, "colour_CIELAB": {"L*": 70, "a*": 3, "b*": -1, "C*": 3}, "sunlight_absorbed_by_an_opaque_piece_percent": 47, "daylight_through_a_10_nm_film_percent": 33, "width_of_hyperbolic_range_eV": 0.0, "absorption_of_a_small_sphere_in_water_um2_per_um3": {"400 to 700 nm": 12, "700 to 1350 nm": 7.1}, "mean_interband_ε2_from_800_to_2500_nm": 33}, "ground_state": {"method": "r²SCAN", "program": "dft", "energy_above_hull_meV_per_atom": 42, "magnetic_order": "none"}, "notes_on_the_results": {"notes": ["The free electrons' plasma energy is 3.63 eV (2.8 across c and 4.9 along c). The plasmon is given for light polarised along c, where the crystal conducts best. That polarisation's ε₁ first rises through zero at 1.28 eV, but with an ε₂ of 14 that is too damped to count as a plasmon. The lowest zero that is sharp, or has little loss, is the plasmon at 20.08 eV.", "Up to 8 eV, the mean ε₂ of the transitions between bands has a local peak of 17 at 3.6 eV. For light polarised along c, the ε₂ of the transitions between bands is already over 1 at 0.3 eV, the lowest energy that is looked at, so no onset is given. A clear window, in which it stays under 1 just above the plasmon, is looked for only where the plasmon lies under 5 eV.", "At 633 nm, depending on the polarisation, it reflects 45% across c and 42% along c, a contrast of 3 points.", "The absorption of a small sphere of it in water has no strong, clear peak between 0.5 and 5 eV, but rises to 43 μm² per μm³ by 5 eV. The sphere's plasmon needs ε₁ near −3.5 and a small ε₂.", "From 4.15 eV to 5.24 eV, ε₁ is negative for one polarisation and positive for another, and that is the widest of several such stretches. But to count as hyperbolic it has to be larger in size than ε₂ in both, and no such range is 0.05 eV wide. Within that stretch it comes nearest at 4.69 eV, where ε is 2.5 + 12i across c and −2.7 + 13i along c."]}, "run_times": {"this_property": ["r²SCAN single point with independent-particle optics (20 atoms, 224 k-points, 112-point k-mesh for the optics, 282 bands, k·p interpolation between the k-points): 5.2 min on 4 vCPUs (Intel Xeon)."]}}